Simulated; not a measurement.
{"formula": "C24H14O4", "space_group": "P-1", "property": "orbital make-up of the electronic states", "method": {"name": "r²SCAN+rVV10, with Löwdin's projections of the states", "program": "our DFT code", "known_error": "In our tests on 61 crystals, our DFT code and VASP agreed within 0.05 eV on a centre and 1 point on a share nine times in ten, but another choice of orbitals often changes a share by 10 to 60% of itself, and typically moves a centre by 0.1 eV, or by 0.3 for an early metal's d and 0.7 for a metal's p."}, "notes": ["Our DFT code projects the states on free atoms' orbitals, made orthogonal by Löwdin's method, and our own script averages over energy, so counts and shares are approximate.", "A shell's centre is the mean energy of the middle 80% of its filled states, over all its element's atoms, and its marks are the means around their 10% and 90% points. Its count includes its share of the bonds, so a formally empty shell has one too.", "What a shell has below the lowest energy that is counted, as in the 2s bands of N, O and F, is left out, so its count can be short.", "Energies are from the valence-band top, and states are counted down to −12 eV. A shell may have gaps between its marks, so its centre is a mean and needn't be a level. Weight in a distant band can pull a mark far out, and the centre too.", "The shares of the highest filled and the lowest empty state are means over any states that are degenerate with them. Those within 0.3 eV can differ, since a flatter band nearby can outweigh that state.", "The rest of the states lies in shells that aren't named, such as most elements' outer s, or in no orbital, as between the atoms.", "The remaining notes are on the crystal's structure and ground state.", "In a crystal of molecules, the gap in r²SCAN+rVV10 was typically 35 to 45% narrower than by G₀W₀ in our tests."], "structure": {"cell": {"a": 7.331, "b": 7.802, "c": 8.336, "alpha": 82.92, "beta": 76.87, "gamma": 59.92}, "sites": [["C", "2i", 0.0502, 0.3172, 0.446], ["C", "2i", 0.1398, 0.515, 0.5815], ["C", "2i", 0.1881, 0.3322, 0.5264], ["C", "2i", 0.2144, 0.6417, 0.1239], ["C", "2i", 0.224, 0.7971, 0.1798], ["C", "2i", 0.2401, 0.477, 0.8634], ["C", "2i", 0.2399, 0.6267, 0.9551], ["C", "2i", 0.2619, 0.9318, 0.0696], ["C", "2i", 0.2729, 0.7638, 0.8458], ["C", "2i", 0.2842, 0.5248, 0.678], ["C", "2i", 0.2862, 0.9174, 0.9009], ["C", "2i", 0.2839, 0.7208, 0.6762], ["H", "2i", 0.0914, 0.1725, 0.407], ["H", "2i", 0.1861, 0.5366, 0.2086], ["H", "2i", 0.2021, 0.8148, 0.311], ["H", "2i", 0.2702, 0.0512, 0.1158], ["H", "2i", 0.335, 0.2002, 0.5463], ["H", "2i", 0.3096, 0.0249, 0.8167], ["H", "2i", 0.451, 0.4111, 0.6315], ["O", "2i", 0.2171, 0.3371, 0.9199], ["O", "2i", 0.2913, 0.8236, 0.555]], "relaxed_in": "r²SCAN+rVV10", "starting_structure": "a measured one from the Crystallography Open Database"}, "values": {"filled_shells": {"C 2p": {"electrons_per_atom": 2.7, "centre_eV": -4.84, "lower_mark_eV": -9.5, "upper_mark_eV": -1.1}, "H 1s": {"electrons_per_atom": 0.7, "centre_eV": -5.61, "lower_mark_eV": -9.6, "upper_mark_eV": -3.0}, "O 2p": {"electrons_per_atom": 4.6, "centre_eV": -3.66, "lower_mark_eV": -6.9, "upper_mark_eV": -0.5}}, "shares_within_0.3_eV_of_the_valence_band_top_percent": {"C 2p": 52, "O 2p": 44, "H 1s": 1, "the rest": 3}, "shares_within_0.3_eV_of_the_conduction_band_bottom_percent": {"C 2p": 72, "O 2p": 25, "the rest": 2}, "shares_of_the_highest_filled_state_percent": {"C 2p": 53, "O 2p": 43, "H 1s": 1, "the rest": 3}, "shares_of_the_lowest_empty_state_percent": {"C 2p": 72, "O 2p": 25, "the rest": 3}}, "ground_state": {"method": "r²SCAN+rVV10", "program": "our DFT code", "energy_above_hull_meV_per_atom": 229, "magnetic_order": "none"}, "notes_on_the_results": {"notes": ["The remaining notes are on the crystal's structure and ground state.", "Its volume ends 7% smaller than in the measured structure from which it began. The calculation leaves out thermal and zero-point expansion."]}, "run_times": {"this_property": ["Our DFT code, r²SCAN+rVV10 single point with density of states (42 atoms, 48 k-points, 504-point k-mesh for the density of states): 56 s on 16 vCPUs (AMD EPYC)."]}}